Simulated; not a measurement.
{"formula": "Rh2CuInB", "space_group": "P4/mmm", "property": "optical response and colour of a metal", "method": {"name": "r²SCAN", "program": "dft", "known_error": "In our tests on 21 metals, its reflectance near 633 nm missed the measured one by 4 percentage points in the median, but by 19 to 28 in copper, TiN and AuAl₂, and in an earlier test by 38 in VN."}, "notes": ["The spectrum is that of independent particles, without local fields or spin–orbit coupling. The free electrons' damping isn't calculated, but taken as 0.1 eV. The transitions between bands are smeared by 0.1 eV, and their lifetimes, which would smooth peaks and dips, are left out.", "A reflectance is a flat surface's at normal incidence, and the colour is that of its mirror reflection in daylight. They and ε are means over polarisations. The film is free-standing and has that mean ε, and the sunlight is AM1.5G. The sphere is far smaller than the wavelength, and a value for a range is a mean over photon energy. The dip is the lowest clear local minimum from 390 to 750 nm, and its place is only rough.", "r²SCAN puts the filled d bands of Cu too high, so any transitions from them begin too low, in a true metal by some tenths of an eV.", "The lowest plasmon is taken as the first energy at which ε₁ rises through zero with an ε₂ under 2, or under 5 if that zero is sharp. The strongest peak of energy loss can lie far higher. Over 8 eV ε₁ often grazes zero, so the plasmon can be many eV wide, and another zero could have counted. Its energy hasn't been tested against measurement."], "structure": {"cell": {"a": 4.102, "c": 4.009}, "sites": [["Rh", "2e", 0, 0.5, 0.5], ["Cu", "1a", 0, 0, 0], ["In", "1c", 0.5, 0.5, 0], ["B", "1b", 0, 0, 0.5]], "relaxed_in": "r²SCAN", "starting_structure": "a calculated one from the Alexandria database"}, "values": {"unscreened_plasma_energy_of_free_electrons_eV": 4.63, "least_unscreened_plasma_energy_over_polarisations_eV": 3.97, "polarisation_of_plasmon_and_onset": "along c", "lowest_plasmon_eV": 14.56, "interband_onset_eV": null, "reflectance_percent": {"450 nm": 45, "550 nm": 46, "633 nm": 43, "650 nm": 44}, "permittivity_at_633_nm": {"ε1": 5.4, "ε2": 13}, "dip_in_reflectance": {"wavelength_nm": 620, "reflectance_percent": 43}, "interband_ε2": {"0.5 eV": 15, "0.75 eV": 14, "1 eV": 15, "1.25 eV": 17, "1.5 eV": 16, "2 eV": 13, "3 eV": 13, "5 eV": 9.1}, "colour_CIELAB": {"L*": 73, "a*": -4, "b*": 0, "C*": 4}, "sunlight_absorbed_by_an_opaque_piece_percent": 50, "daylight_through_a_10_nm_film_percent": 29, "width_of_hyperbolic_range_eV": 0.0, "absorption_of_a_small_sphere_in_water_um2_per_um3": {"400 to 700 nm": 16, "700 to 1350 nm": 6.8}, "mean_interband_ε2_from_800_to_2500_nm": 15}, "ground_state": {"method": "r²SCAN", "program": "dft", "energy_above_hull_meV_per_atom": 59, "magnetic_order": "none"}, "notes_on_the_results": {"notes": ["The free electrons' plasma energy is 4.63 eV (4.0 across c and 5.7 along c). The plasmon is given for light polarised along c, where the crystal conducts best. That polarisation's ε₁ first rises through zero at 1.96 eV, but with an ε₂ of 11 that is too damped to count as a plasmon. The lowest zero that is sharp, or has little loss, is the plasmon at 14.56 eV.", "Up to 8 eV, the mean ε₂ of the transitions between bands has local peaks of 17 at 1.3 eV, 16 at 2.4 eV and 12 at 5.3 eV. For light polarised along c, the ε₂ of the transitions between bands is already over 1 at 0.3 eV, the lowest energy that is looked at, so no onset is given. A clear window, in which it stays under 1 just above the plasmon, is looked for only where the plasmon lies under 5 eV.", "Between 0.5 and 5 eV, a small sphere of it in water absorbs with its most prominent peak at 3.63 eV, where its cross-section for each volume is 38 μm² per μm³ and ε is 0.60 + 8.1i for the polarisation that absorbs most. The sphere's plasmon needs ε₁ near −3.5 and a small ε₂.", "From 0.94 eV to 1.95 eV, ε₁ is negative for one polarisation and positive for another, and that is the widest of several such stretches. But to count as hyperbolic it has to be larger in size than ε₂ in both, and no such range is 0.05 eV wide. Within that stretch it comes nearest at 1.40 eV, where ε is 8.7 + 16i across c and −7.3 + 19i along c."]}, "run_times": {"this_property": ["r²SCAN single point with independent-particle optics (5 atoms, 864 k-points, 68 bands, k·p interpolation between the k-points): 37 s on 4 vCPUs (AMD EPYC)."]}}